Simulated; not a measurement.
{"formula": "CuPdSe2", "space_group": "P-1", "property": "orbital make-up of the electronic states", "method": {"name": "r²SCAN, with Löwdin's projections of the states", "program": "our DFT code", "known_error": "In our tests on 61 crystals, our DFT code and VASP agreed within 0.05 eV on a centre and 1 point on a share nine times in ten, but another choice of orbitals often changes a share by 10 to 60% of itself, and typically moves a centre by 0.1 eV, or by 0.3 for an early metal's d and 0.7 for a metal's p."}, "notes": ["Our DFT code projects the states on free atoms' orbitals, made orthogonal by Löwdin's method, and our own script averages over energy, so counts and shares are approximate.", "A shell's centre is the mean energy of the middle 80% of its filled states, over all its element's atoms, and its marks are the means around their 10% and 90% points. Its count includes its share of the bonds, so a formally empty shell has one too.", "Energies are from the Fermi level, and states are counted down to −12 eV, or −17 for Se 4p. A shell may have gaps between its marks, so its centre is a mean and needn't be a level. Weight in a distant band can pull a mark far out, and the centre too.", "Densities of states are of both spins, and are converged to about 5%, except beside narrow peaks and in dips. Those at the Fermi level are averaged over about 0.1 eV, so beside a steep edge they take in its tail.", "The rest of the states lies in shells that aren't named, such as most elements' outer s, or in no orbital, as between the atoms. Most metals' empty p shells aren't projected on, so their neighbours' counts and shares take in part of that weight.", "These states are calculated without spin–orbit coupling, which would split Se 4p."], "structure": {"cell": {"a": 5.196, "b": 5.699, "c": 6.122, "alpha": 84.51, "beta": 68.6, "gamma": 82.19}, "sites": [["Cu", "2i", 0.2089, 0.119, 0.5136], ["Pd", "1a", 0, 0, 0], ["Pd", "1h", 0.5, 0.5, 0.5], ["Se", "2i", 0.0268, 0.692, 0.7304], ["Se", "2i", 0.4496, 0.148, 0.7691]], "relaxed_in": "r²SCAN", "starting_structure": "a calculated one from the Alexandria database"}, "values": {"filled_shells": {"Cu 3d": {"electrons_per_atom": 9.6, "centre_eV": -2.64, "lower_mark_eV": -4.0, "upper_mark_eV": -1.3}, "Pd 4d": {"electrons_per_atom": 9.0, "centre_eV": -2.74, "lower_mark_eV": -5.0, "upper_mark_eV": -1.2}, "Se 4p": {"electrons_per_atom": 4.5, "centre_eV": -3.27, "lower_mark_eV": -5.6, "upper_mark_eV": -0.6}}, "states_at_the_fermi_level_per_eV_per_atom": 0.44, "mean_states_per_eV_per_atom_in_ranges_from_the_fermi_level": {"−1.5 to 0 eV": 0.86, "−0.3 to 0 eV": 0.59, "0 to 0.3 eV": 0.48, "0 to 1.5 eV": 0.3}, "shares_at_the_fermi_level_percent": {"Se 4p": 62, "Cu 3d": 20, "Pd 4d": 13, "the rest": 5}, "states_at_the_fermi_level_per_eV_per_atom_of_its_element": {"Cu 3d": 0.35, "Pd 4d": 0.22, "Se 4p": 0.55}}, "ground_state": {"method": "r²SCAN", "program": "our DFT code", "energy_above_hull_meV_per_atom": 114, "magnetic_order": "none"}, "notes_on_the_results": {"notes": ["Within 1.5 eV of the Fermi level the density of states, per eV and atom and averaged over about 0.1 eV, is highest (1.21) at −1.35 eV. Within 1.5 eV of the Fermi level it is lowest (0.072) at +0.65 eV."]}, "run_times": {"this_property": ["Our DFT code, r²SCAN single point with density of states (8 atoms, 336 k-points, 2,016-point k-mesh for the density of states): 2.4 min on 16 vCPUs (Intel Xeon)."]}}